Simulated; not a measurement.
{"formula": "Y3Ag3Ge2Si", "space_group": "P-62m", "property": "electric field gradients and quadrupole couplings", "method": {"name": "r²SCAN", "program": "dft", "known_error": "In our tests on 74 crystals, 83 quadrupole couplings of various elements lay typically 10% from the measured ones, and within 25% four times in five, though small ones can be far off."}, "notes": ["The gradients are for atoms at rest. Vzz is the tensor's principal value of largest size. A coupling is the size of eQVzz/h, for the isotope's tabulated quadrupole moment Q (Stone, IAEA, INDC(NDS)-0833, 2021)."], "caution": "Some of these results are doubtful; see the notes after them.", "values": {"sites": {"Y": {"Vzz_1e21_V_per_m2": 3.09, "asymmetry": 0.55}, "Ag": {"Vzz_1e21_V_per_m2": 0.42, "asymmetry": 0.54}, "Ge": {"Vzz_1e21_V_per_m2": -7.78, "asymmetry": 0.0, "Vzz_axis": "along c", "isotope": "73Ge", "quadrupole_coupling_size_MHz": 36.9, "highest_NQR_line_MHz": 6.15}, "Si": {"Vzz_1e21_V_per_m2": 1.87, "asymmetry": 0.0}}}, "structure": {"cell": {"a": 7.115, "c": 4.186}, "sites": [["Y", "3f", 0.4157, 0, 0], ["Ag", "3g", 0.7559, 0, 0.5], ["Ge", "2d", "1/3", "2/3", 0.5], ["Si", "1a", 0, 0, 0]], "relaxed_in": "r²SCAN", "starting_structure": "a calculated one from the Open Quantum Materials Database"}, "ground_state": {"method": "r²SCAN", "program": "dft", "energy_above_hull_meV_per_atom": 0, "magnetic_order": "none"}, "notes_on_the_results": {"notes": ["By Löwdin's projections, Ge's p orbital along the axis of Vzz holds 1.19 electrons, and the two across it 1.14 each on average. These counts move charge from anions to cations, so they compare only between sites with like neighbours, and to about 0.03 electron. In our tests an imbalance of under 0.2 electron followed the gradient poorly.", "At Y, Ag and Si, a coarser mesh of k-points may change the gradient by up to a quarter, or by 0.04 × 10²¹ V/m² where it is small."]}, "run_times": {"this_property": ["r²SCAN single point with electric field gradients (9 atoms, 2,880 k-points): 19 s on 16 vCPUs (AMD EPYC).", "r²SCAN single point with electric field gradients (9 atoms, 1,215 k-points): 39 s on 4 vCPUs (AMD EPYC).", "r²SCAN single point (9 atoms, 588 k-points): 27 s on 4 vCPUs (AMD EPYC).", "Together these used 9.5 vCPU-minutes."]}}